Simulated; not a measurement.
{"formula": "Y2Cu(SO4)2(TeO3)2", "space_group": "P-1", "property": "band gap and magnetic moments under pressure", "method": {"name": "r²SCAN, from cells of slightly less and more volume with the shape and atoms relaxed, at 0 K", "program": "dft", "known_error": "In our tests of r²SCAN on nine mostly stiff crystals without moments, the gap's dE/d ln V was on average 1.0 eV from the measured one and its dE/dP 7 meV per GPa, though a soft crystal's error per GPa can be many times that, and those tests say nothing of a magnet's slopes."}, "notes": ["The slopes leave out spin–orbit coupling, which can change them.", "The remaining notes are on the crystal's structure and ground state.", "r²SCAN can choose the wrong magnetic order, or give one to a crystal that really has none."], "caution": "The crystal's structure or ground state is in some doubt; see the notes after the results.", "values": {"gap_slope_with_pressure_meV_per_GPa": 35.4, "gap_slope_with_log_volume_eV": -2.03, "least_direct_gap_slope_with_log_volume_eV": -2.05, "log_moment_slope_with_log_volume": -0.08, "hydrostatic_bulk_modulus_GPa": 57.4}, "structure": {"cell": {"a": 5.162, "b": 7.847, "c": 8.132, "alpha": 62.34, "beta": 74.11, "gamma": 85.26}, "sites": [["Y", "2i", 0.0673, 0.2505, 0.5206], ["Cu", "1a", 0, 0, 0], ["Te", "2i", 0.4925, 0.7279, 0.1528], ["S", "2i", 0.2568, 0.7461, 0.7507], ["O", "2i", 0.1477, 0.5842, 0.7391], ["O", "2i", 0.1415, 0.7436, 0.937], ["O", "2i", 0.1773, 0.9212, 0.5935], ["O", "2i", 0.2528, 0.928, 0.1562], ["O", "2i", 0.2542, 0.56, 0.3885], ["O", "2i", 0.2705, 0.1864, 0.7568], ["O", "2i", 0.4473, 0.2606, 0.2861]], "relaxed_in": "r²SCAN", "starting_structure": "a measured one from the Crystallography Open Database"}, "ground_state": {"method": "r²SCAN", "program": "dft", "energy_above_hull_meV_per_atom": 0, "band_gap_eV": 1.69, "band_gap_with_spin_orbit_eV": 1.68, "magnetic_order": "antiferromagnetic"}, "notes_on_the_results": {"notes": ["With 2% less and more volume (steps of 0.02 in ln V), and the shape and atoms relaxed, in the same magnetic order, the pressure changes by +1.26 and −1.04 GPa, which is a bulk modulus of 57.4 GPa. Each 1% of volume changes a by 0.28%, b by 0.29% and c by 0.34%, and the angles too.", "The r²SCAN gap changes by +41 meV when squeezed and by −40 meV when stretched, so dE/d ln V is −2.03 eV and dE/dP is 35.4 meV per GPa.", "The gap stays direct, so the least direct gap has nearly the same slope.", "The integral of the spin density's size, which is 0.05 μB per atom, changes by +0.15% when squeezed and by −0.17% when stretched, so d ln m/d ln V is −0.08.", "The remaining notes are on the crystal's structure and ground state.", "Without a U, the gap in r²SCAN of a compound with moments on an open d shell can be several times too narrow."]}, "run_times": {"this_property": ["r²SCAN relaxation in a fixed cell, 9 runs (42 atoms, 80 k-points, spin-polarised): from 2.6 min (4 steps) to 5.0 min (8 steps) on 16 vCPUs (AMD EPYC), summing to 31 min.", "r²SCAN single point with band energies, 3 runs (42 atoms, 80 k-points, bands at 54 k-points, spin-polarised): 68 to 86 s each on 16 vCPUs (AMD EPYC), summing to 3.9 min.", "Together these used 9.3 vCPU-hours."]}}